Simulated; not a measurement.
{"formula": "ZrCo4Ag", "space_group": "F-43m", "property": "electric field gradients and quadrupole couplings", "method": {"name": "r²SCAN", "program": "dft", "known_error": "In our tests on 74 crystals, none a known magnet or with a U, 83 quadrupole couplings lay typically 10% from the measured ones, but small ones can be far off, and in four salts with nearly degenerate d orbitals Fe's Mössbauer splittings were mostly 1.6 to 3 times too large."}, "notes": ["The gradients are for atoms at rest. Vzz is the tensor's principal value of largest size. A coupling is the size of eQVzz/h, for the isotope's tabulated quadrupole moment Q (Stone, IAEA, INDC(NDS)-0833, 2021).", "The gradients are those of the magnetic state, whose order, uneven filling of the orbitals or slight distortion can give a site a gradient or an asymmetry that the structure's symmetry forbids. Where it makes a site's atoms differ, the largest is given. An NQR line leaves out the hyperfine field of that order, which would split it.", "The remaining notes are on the crystal's structure and ground state.", "r²SCAN puts the magnetic metals Cr, Fe and Co too low in energy beside many of their compounds, so one that has been made can seem unstable, most of all where that element is among its competing phases.", "r²SCAN can give a metal moments that are too large, or that the real one lacks, and can choose the wrong order."], "structure": {"cell": {"a": 6.858}, "sites": [["Zr", "4a", 0, 0, 0], ["Co", "16e", 0.6257, 0.6257, 0.6257], ["Ag", "4c", 0.25, 0.25, 0.25]], "relaxed_in": "r²SCAN", "starting_structure": "a calculated one from the Alexandria database"}, "values": {"sites": {"Zr": {"Vzz_1e21_V_per_m2": 0.0}, "Co": {"Vzz_1e21_V_per_m2": -3.27, "asymmetry": 0.0, "Vzz_axis": "along ⟨111⟩", "isotope": "59Co", "quadrupole_coupling_size_MHz": 33.2, "highest_NQR_line_MHz": 7.11}, "Ag": {"Vzz_1e21_V_per_m2": 0.0}}}, "ground_state": {"method": "r²SCAN", "program": "dft", "energy_above_hull_meV_per_atom": 80, "magnetic_order": "ferromagnetic"}, "notes_on_the_results": {"notes": ["Among the atoms of Co, Vzz lies along 4 different directions.", "By Löwdin's projections, Co's d orbitals hold 7.77 electrons, and dxy + dx²−y² − (dxz + dyz)/2 − dz² is +0.09, with z along the axis of Vzz. These counts move charge from anions to cations, so they compare only between sites with like neighbours, and to about 0.03 electron. A positive imbalance makes Vzz more positive, but uneven p orbitals, which aren't counted, often outweigh it."]}, "run_times": {"this_property": ["r²SCAN single point with electric field gradients (6 atoms, 17×17×17 k-mesh, spin-polarised): 28 s on 16 vCPUs (AMD EPYC).", "r²SCAN single point with electric field gradients (6 atoms, 13×13×13 k-mesh, spin-polarised): 86 s on 4 vCPUs (Intel Xeon).", "r²SCAN single point (6 atoms, 10×10×10 k-mesh, spin-polarised): 26 s on 4 vCPUs (AMD EPYC).", "Together these used 15 vCPU-minutes."]}}